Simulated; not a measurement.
{"formula": "C18H13Cl2NO3", "space_group": "P-1", "property": "band gap", "method": {"name": "HSE06, without phonons or spin–orbit coupling, but for the values that name the coupling", "program": "dft", "known_error": ""}, "notes": ["HSE06's band edges were sought on its k-mesh, at points where the ground state's bands lie at or near their edges, and where its own levels pointed to a narrower gap. So a place that symmetry doesn't fix is usually taken from those bands, and is only rough.", "Coordinates of k are in the reciprocal axes of the conventional cell."], "structure": {"cell": {"a": 7.085, "b": 9.224, "c": 13.114, "alpha": 108.39, "beta": 91.65, "gamma": 108.6}, "sites": [["C", "2i", 0.0209, 0.1408, 0.418], ["C", "2i", 0.0192, 0.9666, 0.2345], ["C", "2i", 0.0124, 0.4516, 0.7314], ["C", "2i", 0.0944, 0.034, 0.3443], ["C", "2i", 0.0909, 0.5312, 0.8506], ["C", "2i", 0.1326, 0.9886, 0.8032], ["C", "2i", 0.1343, 0.8209, 0.6216], ["C", "2i", 0.2063, 0.0458, 0.9184], ["C", "2i", 0.213, 0.8844, 0.7307], ["C", "2i", 0.2245, 0.8037, 0.9732], ["C", "2i", 0.2534, 0.9748, 0.9886], ["C", "2i", 0.3198, 0.2251, 0.0803], ["C", "2i", 0.3873, 0.3853, 0.1627], ["C", "2i", 0.404, 0.5243, 0.1368], ["C", "2i", 0.4451, 0.4005, 0.2698], ["C", "2i", 0.4569, 0.3078, 0.6776], ["C", "2i", 0.4812, 0.6769, 0.2167], ["C", "2i", 0.4767, 0.4463, 0.6512], ["H", "2i", -0.0171, 0.4854, 0.9007], ["H", "2i", 0.0172, 0.6789, 0.2929], ["H", "2i", 0.0818, 0.1925, 0.5034], ["H", "2i", 0.0846, 0.8876, 0.1793], ["H", "2i", 0.1275, 0.5306, 0.2873], ["H", "2i", 0.1218, 0.5013, 0.6835], ["H", "2i", 0.2328, 0.5175, 0.8714], ["H", "2i", 0.3353, 0.8548, 0.7598], ["H", "2i", 0.3576, 0.5139, 0.0546], ["H", "2i", 0.3963, 0.1881, 0.6155], ["H", "2i", 0.4294, 0.2919, 0.2894], ["H", "2i", 0.4296, 0.4347, 0.5686], ["H", "2i", 0.4895, 0.7831, 0.196], ["O", "2i", 0.1249, 0.7035, 0.8758], ["O", "2i", 0.2456, 0.2059, 0.9775], ["O", "2i", 0.2814, 0.76, 0.0429], ["N", "2i", 0.3271, 0.0912, 0.0901], ["Cl", "2i", 0.23, 0.689, 0.5317], ["Cl", "2i", 0.2924, 0.9878, 0.3906]], "relaxed_in": "r²SCAN+rVV10", "starting_structure": "a measured one from the Crystallography Open Database"}, "values": {"band_gap_eV": 3.61, "gap_type": "indirect", "valence_top_at": "near k = (0.35, −0.37, 0.11)", "conduction_bottom_at": "zone-boundary point k = (0, 0.5, 0)", "least_direct_gap_eV": 3.65, "least_direct_gap_at": "near k = (0.15, −0.35, 0.05)", "band_gap_with_spin_orbit_eV": 3.61}, "ground_state": {"method": "r²SCAN+rVV10", "program": "dft", "energy_above_hull_meV_per_atom": 272, "band_gap_eV": 2.92, "magnetic_order": "none"}, "notes_on_the_results": {"notes": ["Spin–orbit coupling doesn't change the gap in r²SCAN on this structure, and so is taken not to change HSE06's.", "The remaining notes are on the crystal's structure and ground state.", "Its volume ends 8% smaller than in the measured structure from which it began. The calculation leaves out thermal and zero-point expansion."]}, "run_times": {"this_property": ["HSE06 single point with band energies (74 atoms, 12 k-points, bands at 8 k-points): 50 s on 32 vCPUs (Intel Xeon).", "r²SCAN single point, 2 runs (74 atoms): 17 s (18 k-points) and 18 s (64 k-points) on 16 vCPUs.", "r²SCAN single point with band energies, 3 runs (74 atoms, 18 k-points): from 14 s (bands at 30 k-points) to 83 s (bands at 95 k-points) on 16 vCPUs, summing to 2.6 min.", "r²SCAN+SOC single point with band energies (74 atoms, 18 k-points, with a search for the band edges over many further k-points): 1.7 min on 16 vCPUs (Intel Xeon).", "Together these used 1.7 vCPU-hours.", "Of these, the runs added for a study of the band edges with spin–orbit coupling (methods run: r²SCAN, r²SCAN+SOC) used 77 vCPU-minutes.", "A calculation may also rest on runs that weren't added for it."]}}